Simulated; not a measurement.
{"formula": "ZrTi7Co5", "space_group": "Imm2", "property": "plasma frequency and Fermi velocity", "method": {"name": "r²SCAN", "program": "The DFT code and BoltzTraP2 26.3.1", "known_error": "In our tests on 28 metals, its plasma frequencies missed the measured ones by 13% in the median and were mostly too high, most of all in the magnets Fe and FeSn, at 1.7 and 2.6 times the measured."}, "notes": ["BoltzTraP2 interpolated the bands from 1664 irreducible k-points. The sums over the Fermi surface are at 300 K, without spin–orbit coupling. The plasma frequency is Drude's, unscreened. All electrons are taken to have one mean free path λ, which isn't calculated. Correlations that make electrons heavier are left out.", "These are the figures of the magnetic order that is given, and can change much with that order.", "The remaining notes are on the crystal's structure and ground state.", "r²SCAN puts the magnetic metals Cr, Fe and Co too low in energy beside many of their compounds, so one that has been made can seem unstable, most of all where that element is among its competing phases.", "r²SCAN can give a metal moments that are too large, or that the real one lacks, and can choose the wrong order."], "caution": "The crystal's structure or ground state is in some doubt; see the notes after the results.", "structure": {"cell": {"a": 5.058, "b": 8.679, "c": 8.637}, "sites": [["Zr", "2a", 0, 0, 0], ["Ti", "2a", 0, 0, 0.3301], ["Ti", "2a", 0, 0, 0.6471], ["Ti", "2b", 0, 0.5, 0.2746], ["Ti", "4d", 0, 0.3035, 0.5206], ["Ti", "4d", 0, 0.3439, 0.9914], ["Co", "2b", 0, 0.5, 0.7404], ["Co", "8e", 0.2466, 0.2514, 0.2572]], "relaxed_in": "r²SCAN", "starting_structure": "a calculated one from the Alexandria database"}, "values": {"plasma_frequency_eV": 1.41, "rms_fermi_velocity_1e5_m_per_s": 1.0, "resistivity_times_mean_free_path_1e-16_ohm_m2": 27.4, "lowest_plasma_frequency_eV": 1.24, "highest_plasma_frequency_eV": 1.49, "resistivity_times_mean_free_path_along_best_axis_1e-16_ohm_m2": 24.1, "resistivity_times_mean_free_path_along_worst_axis_1e-16_ohm_m2": 35.5}, "ground_state": {"method": "r²SCAN", "program": "dft", "energy_above_hull_meV_per_atom": 147, "magnetic_order": "antiferromagnetic", "kind_of_order_is_decided_in_this_method": false}, "notes_on_the_results": {"notes": ["The plasma frequency is 1.49 eV along a, 1.49 along c and 1.24 along b, with a root mean square of 1.41. On their own k-mesh, these sums have 1.10 states per eV and atom at the Fermi level.", "The resistivity times λ is 24.1 × 10⁻¹⁶ Ω m² along a, 25.2 along c and 35.5 along b, with a harmonic mean of 27.4.", "The remaining notes are on the crystal's structure and ground state.", "The magnetic order is undecided, since the lowest states are too close to rank with confidence."]}, "run_times": {"this_property": ["r²SCAN single point with band energies, 21 runs (26 atoms, 250 k-points, spin-polarised): from 2.1 min (bands at 48 k-points) to 8.0 min (bands at 238 k-points) on 16 vCPUs, summing to 88 min.", "BoltzTraP2, band interpolation and Boltzmann transport, 5 runs (26 atoms, 32 bands): from 7 s (48 irreducible k-points) to 24 s (1,664 irreducible k-points) on 4 vCPUs (Intel Xeon), summing to 58 s.", "Together these used 24 vCPU-hours."]}}